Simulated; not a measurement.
{"formula": "K2IBr", "space_group": "R-3m", "property": "refractive index and optical absorption", "method": {"name": "r²SCAN with spin–orbit coupling, by independent particles, with the shift that would give HSE06's gap without the coupling, and without excitons, local fields or phonons", "program": "dft", "known_error": "In our tests it missed 15 measured gaps of compounds of Tl, Pb or Bi by 0.4 eV on average, mostly too low, and eight refractive indices were 4% too high."}, "notes": ["Each transition is smeared by 0.1 eV, which limits how well an onset is placed.", "The onsets rest on HSE06's gap, which is too narrow in such halides, and leave out excitons, which lower a real edge and so take back part of that error. In our tests on five, that gap lay from 1.5 eV under the measured edge of absorption to 0.3 above it.", "The remaining notes are on the crystal's structure and ground state.", "The gap of a halide in r²SCAN+rVV10 is typically 25 to 35% too narrow, by our tests.", "With spin–orbit coupling a gap in r²SCAN+rVV10 is usually too narrow, so it needn't be nearer the real one than the gap without."], "values": {"refractive_index_at_long_wavelengths": 1.68, "electronic_permittivity": 2.81, "refractive_index_at_589_nm": 1.71, "birefringence_at_long_wavelengths": 0.003, "birefringence_at_589_nm": 0.003, "abbe_number": 30, "onset_of_direct_absorption_at_1_per_μm_eV": 4.8, "onset_above_band_gap_eV": 0.19, "onset_of_direct_absorption_at_10_per_μm_eV": 6.01, "direct_absorption_at_589_nm_per_μm": 0, "efficiency_of_an_ideal_solar_cell_0.5_μm_thick_by_direct_absorption_percent": 0.0}, "structure": {"cell": {"a": 4.785, "c": 23.492}, "sites": [["K", "6c", 0, 0, 0.2439], ["I", "3a", 0, 0, 0], ["Br", "3b", 0, 0, 0.5]], "relaxed_in": "r²SCAN+rVV10", "starting_structure": "a calculated one from the Alexandria database"}, "ground_state": {"method": "r²SCAN+rVV10", "program": "dft", "energy_above_hull_meV_per_atom": 6, "magnetic_order": "none"}, "notes_on_the_results": {"notes": ["Every transition is moved up by 0.41 eV, which without the coupling would make the least direct gap 4.92 eV, as in HSE06. The coupling narrows r²SCAN's least direct gap by 0.31 eV, to 4.21 eV, which the shift makes 4.61 eV. It narrows r²SCAN's band gap by 0.31 eV, and the same change turns the 4.92 eV in HSE06 into 4.61 eV.", "Some polarisation reaches 1 per μm at 4.73 eV, and at 4.89 eV all of them do, a spread of 0.16 eV. By axis, it is first reached at 4.73 eV across c and 4.89 eV along c.", "Up to 12 eV, the mean ε₂, smoothed by 0.1 eV, has peaks of 4.1 at 7.6 eV and 4.3 at 9.1 eV.", "Without the coupling, by the same functional and shift, absorption would reach 1 per μm at 5.00 eV, which is 0.08 eV above its band gap of 4.92 eV; the spread between polarisations would be 0.27 eV; the index at 589 nm would be 1.71; the Abbe number would be 30.9; a film's efficiency would be 0.0%."]}, "run_times": {"this_property": ["r²SCAN single point, 2 runs (4 atoms): 4 s (64 k-points) and 9 s (256 k-points) on 4 vCPUs.", "r²SCAN single point with band energies, 2 runs (4 atoms, 64 k-points): 6 s (bands at 7 k-points) and 8 s (bands at 48 k-points) on 4 vCPUs (Intel Xeon).", "HSE06 single point (4 atoms, 32 k-points): 8 s on 16 vCPUs (Intel Xeon).", "r²SCAN+SOC single point with band energies (4 atoms, 64 k-points, with a search for the band edges over many further k-points): 7 s on 16 vCPUs (Intel Xeon).", "r²SCAN+SOC single point with independent-particle optics (4 atoms, 108 k-points, 13,500-point k-mesh for the optics, 96 bands): 3.8 min on 16 vCPUs (Intel Xeon).", "r²SCAN single point with independent-particle optics (4 atoms, 108 k-points, 13,500-point k-mesh for the optics, 48 bands): 42 s on 16 vCPUs (Intel Xeon).", "r²SCAN single point with independent-particle optics (4 atoms, 108 k-points, 48 bands, k·p interpolation between the k-points): 26 s on 4 vCPUs (Intel Xeon).", "Together these used 80 vCPU-minutes."]}}